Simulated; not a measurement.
{"material": "amorphous SiO₂/largely crystalline HfO₂ with an oxide layer of 75% Sc and 25% Ti", "family": "dipole layers between amorphous silica and largely crystalline hafnia", "design": {"dopant": "Ti", "codopant": "Sc", "share": 75}, "added_cations_1e14_per_cm2": {"Sc": 5.44, "Ti": 1.81}, "method": "Learned potentials made this structure. NEP89 quenched the two films, and PET-MAD relaxed them, and then, with every mass set to 25 u, melted the middle of the stack at 5000 K, held it at 3200 K for 4.5 ps, cooled it to 1400 K in 9 ps and then to 100 K, and relaxed it. r²SCAN at 500 eV (PAW, Γ point, dipole correction) then relaxed it for up to 12 steps, towards 0.12 eV/Å. Atoms tagged 0 stayed where the potentials put them, and those tagged 2 moved as one body. The undoped stacks' and crystalline oxides' values were calculated beforehand in the DFT code, with the same PAW files. A threshold shift is the vacuum step of a blank, which is the same stack with a layer of HfO₂, less this stack's.", "check_against_measurements": "This method missed its check: for six elements, differences between mean shifts were 0.32 V off, where 0.25 was allowed and predicting no change gives 0.44. That supports a large change's direction, and not its size. The other quantities are unchecked. Measured with Sc alone, in other stacks: −0.05 V for a whole film of its oxide, with fixed charge taken out (Adachi et al., ECS Transactions 11(4), 157, 2007). Measured with Ti alone, in other stacks: about +0.25 V for 1 nm of its oxide (Maeng et al., Applied Physics Letters 96, 082905, 2010).", "limits": "There is no silicon channel, gate metal or fixed charge, and the layer was put at the interface by hand. The potentials have no explicit long-range electrostatics. PET-MAD's energies favour large dipoles more than r²SCAN's do, so it probably exaggerates differences between layers. The slab's free faces can set its gap. The melt's height is fixed by an assumed volume for each oxide, which the added thickness mostly repeats.", "note": "This is one small glass. Its step scatters from glass to glass by 0.6 to 1.2 V, depending on the layer, so only the mean of many is a prediction. A state's shares are as the DFT code divides it among the atoms, and another division would give other shares.", "zero_of_the_shifts": "The blank only adds HfO₂ to HfO₂, which should shift nothing, yet its vacuum step lies 0.26 ± 0.05 V from that of the stack with no layer, for an unknown cause. So the zero of these shifts is unsure by about that much, and those from the blank were mostly more negative than the measured ones. This layer's mean shift is negative from the blank and positive from the stack with no layer, so the calculation doesn't show which way it moves a threshold.", "threshold_shift_of_all_cells_V": {"mean": -0.134, "standard_error": 0.06, "cells": 128, "mean_from_the_stack_with_no_layer": 0.131}, "r2SCAN": {"vacuum_step_hafnia_less_silica_eV": -0.743, "slab_gap_eV": 3.208, "highest_filled_state_shares": {"O": 0.95, "Si": 0.0, "Hf": 0.04, "Sc": 0.0, "Ti": 0.0}, "lowest_empty_state_shares": {"O": 0.22, "Si": 0.01, "Hf": 0.01, "Sc": 0.04, "Ti": 0.72}, "threshold_shift_V": -0.487, "largest_force_left_eV_per_angstrom": 0.075, "dopants": {"Sc": {"effective_coordination_number": 4.8, "oxygen_bond_angstrom": 2.056, "share_of_its_oxygens_on_Si": 0.25, "share_of_its_oxygens_on_Hf": 0.67}, "Ti": {"effective_coordination_number": 3.74, "oxygen_bond_angstrom": 1.829, "share_of_its_oxygens_on_Si": 0.38, "share_of_its_oxygens_on_Hf": 0.38}}, "Si_O_Si_bridges": 43, "oxygens_on_one_Si": 10, "O_O_bonds": 0}, "structure_from_the_learned_potentials": {"cell_angstrom": [10.5, 10.5, 29.0], "elements": "O Si O O Si Si O O O O O Si O Si O Si O O Si O O O O Si Si O Si O Si O Si O O O Si Si O O Si O O O Si O Si O Si Si Si O O O Si Si O O O Si O O O O O O O Si O O O O O O O O O Hf Hf O O O O O O O O Hf O O O O O O O Hf O O O O O O Hf Hf O O O O Hf O Hf Hf O O O Hf Hf O O O O Hf O O O Hf O Hf O O O Hf Hf Hf O Hf O Hf O Hf Hf Hf Hf O O Hf O Sc Sc O O Sc O O Sc Ti O O O O O O Ti Sc O O Sc", "tags": "100000110010011000101101101111001010101110010001001100001110001000001010212211122222122112221212211112211111122111121221112122222222221111221111111111111111111111111", "positions_angstrom": [[8.996, 9.416, 9.813], [5.124, 1.172, 6.331], [5.323, 3.706, 8.669], [8.865, 1.651, 6.034], [7.66, 2.62, 6.553], [10.136, 1.412, 7.004], [7.658, 0.8, 12.193], [3.326, 0.336, 10.703], [8.237, 4.099, 6.301], [4.528, 6.225, 8.675], [4.243, 1.94, 15.855], [8.641, 9.618, 8.161], [7.549, 8.554, 5.31], [3.329, 1.023, 12.178], [2.903, 2.576, 12.079], [0.167, 6.698, 8.695], [8.772, 8.165, 7.459], [3.753, 8.69, 9.136], [2.664, 9.89, 9.54], [9.89, 0.076, 7.883], [9.811, 4.478, 10.135], [4.993, 0.962, 12.63], [0.75, 8.021, 7.899], [10.239, 9.574, 10.944], [3.924, 3.411, 16.585], [2.434, 0.303, 8.195], [6.026, 8.364, 11.273], [1.99, 8.699, 16.139], [2.217, 3.569, 10.975], [3.312, 4.206, 10.007], [5.025, 7.752, 8.72], [9.002, 6.321, 5.491], [6.05, 1.983, 10.431], [10.246, 2.674, 8.033], [9.079, 1.604, 12.01], [6.013, 2.256, 8.866], [10.251, 0.515, 11.736], [3.163, 4.462, 7.272], [10.15, 2.974, 9.647], [1.444, 4.841, 11.607], [6.075, 9.913, 10.784], [3.552, 1.296, 5.951], [1.809, 5.321, 6.97], [2.618, 0.108, 13.303], [9.44, 5.14, 6.519], [1.423, 5.681, 8.523], [2.34, 0.419, 6.585], [10.489, 5.486, 11.197], [8.935, 7.883, 5.851], [7.305, 10.165, 7.437], [1.234, 9.422, 10.244], [9.202, 2.484, 13.363], [4.047, 4.688, 8.664], [1.264, 8.144, 6.35], [5.156, 1.198, 7.969], [0.493, 4.634, 6.249], [6.197, 7.669, 9.825], [6.211, 0.817, 11.5], [8.995, 2.221, 10.5], [9.471, 5.82, 7.997], [0.996, 1.225, 6.18], [10.416, 8.448, 5.446], [9.839, 5.847, 12.59], [2.024, 6.709, 6.103], [6.22, 2.295, 5.841], [6.49, 9.203, 6.388], [7.465, 2.416, 8.157], [5.609, 8.139, 7.244], [0.012, 6.887, 10.288], [2.268, 9.375, 6.063], [1.149, 2.635, 10.182], [5.518, 10.246, 5.654], [4.416, 5.013, 23.64], [5.546, 4.949, 19.987], [6.901, 10.262, 21.873], [8.376, 3.262, 23.26], [9.401, 6.758, 19.581], [8.205, 8.411, 19.87], [0.104, 6.768, 17.916], [1.651, 3.259, 21.874], [4.418, 8.511, 23.637], [6.898, 3.263, 21.877], [9.623, 3.271, 21.672], [4.419, 1.512, 23.637], [5.488, 6.795, 18.08], [5.786, 5.013, 22.167], [4.376, 10.264, 21.68], [7.985, 6.738, 17.791], [6.505, 2.732, 14.0], [1.651, 6.759, 21.876], [1.976, 1.507, 23.687], [9.671, 1.514, 23.626], [8.275, 4.593, 15.663], [0.537, 5.009, 22.159], [1.417, 1.404, 16.227], [7.23, 8.513, 23.688], [1.975, 5.007, 23.689], [0.23, 1.505, 20.022], [2.654, 6.645, 17.846], [2.95, 1.568, 19.734], [2.753, 0.085, 15.866], [0.54, 8.508, 22.157], [4.372, 6.764, 21.682], [9.047, 7.673, 14.714], [0.287, 8.423, 19.979], [0.251, 5.095, 20.049], [4.131, 3.24, 19.579], [3.008, 4.966, 19.766], [5.898, 0.94, 14.819], [0.541, 1.508, 22.156], [7.231, 1.511, 23.687], [5.56, 10.161, 18.024], [8.282, 1.4, 19.733], [9.401, 10.194, 19.552], [1.395, 1.566, 18.271], [1.976, 8.51, 23.688], [3.5, 4.7, 15.749], [6.9, 6.762, 21.878], [1.653, 10.26, 21.871], [4.066, 6.743, 19.504], [0.347, 10.221, 18.141], [7.343, 1.627, 16.059], [9.669, 5.014, 23.633], [9.266, 3.216, 19.577], [9.671, 8.51, 23.628], [8.377, 6.76, 23.261], [4.371, 3.267, 21.682], [9.624, 6.763, 21.672], [7.229, 5.012, 23.69], [3.121, 3.258, 23.266], [8.377, 10.26, 23.258], [5.788, 1.511, 22.166], [9.627, 10.263, 21.672], [3.123, 10.258, 23.263], [5.503, 8.534, 20.043], [6.771, 5.035, 18.354], [5.167, 3.68, 17.68], [6.773, 8.507, 18.441], [3.123, 6.758, 23.266], [5.789, 8.512, 22.165], [4.197, 10.347, 19.511], [8.222, 5.089, 19.788], [7.726, 3.27, 18.192], [1.529, 8.506, 18.19], [7.223, 9.913, 14.357], [2.493, 6.477, 15.708], [1.443, 4.975, 18.467], [4.521, 9.867, 14.979], [2.375, 7.329, 13.843], [0.324, 7.121, 13.658], [9.933, 8.69, 12.336], [0.62, 6.019, 15.371], [6.992, 1.301, 18.183], [8.271, 8.778, 13.482], [3.019, 8.536, 19.573], [8.068, 10.037, 17.978], [2.783, 3.213, 17.799], [7.222, 7.956, 12.282], [2.889, 10.428, 17.861], [5.501, 1.591, 19.876], [8.036, 2.981, 14.84], [3.602, 8.79, 13.469], [0.192, 3.304, 18.144], [4.638, 8.117, 12.02], [9.297, 6.247, 16.188]]}, "structure_after_r2SCAN": {"cell_angstrom": [10.5, 10.5, 29.0], "elements": "O Si O O Si Si O O O O O Si O Si O Si O O Si O O O O Si Si O Si O Si O Si O O O Si Si O O Si O O O Si O Si O Si Si Si O O O Si Si O O O Si O O O O O O O Si O O O O O O O O O Hf Hf O O O O O O O O Hf O O O O O O O Hf O O O O O O Hf Hf O O O O Hf O Hf Hf O O O Hf Hf O O O O Hf O O O Hf O Hf O O O Hf Hf Hf O Hf O Hf O Hf Hf Hf Hf O O Hf O Sc Sc O O Sc O O Sc Ti O O O O O O Ti Sc O O Sc", "tags": "100000110010011000101101101111001010101110010001001100001110001000001010212211122222122112221212211112211111122111121221112122222222221111221111111111111111111111111", "positions_angstrom": [[9.006, 9.414, 9.808], [5.124, 1.172, 6.331], [5.323, 3.706, 8.669], [8.865, 1.651, 6.034], [7.66, 2.62, 6.553], [10.136, 1.412, 7.004], [7.674, 0.783, 12.163], [3.356, 0.331, 10.659], [8.237, 4.099, 6.301], [4.528, 6.225, 8.675], [4.219, 1.794, 15.575], [8.641, 9.618, 8.161], [7.549, 8.554, 5.31], [3.346, 1.012, 12.128], [2.922, 2.564, 12.058], [0.167, 6.698, 8.695], [8.772, 8.165, 7.459], [3.753, 8.69, 9.136], [2.672, 9.883, 9.52], [9.89, 0.076, 7.883], [9.782, 4.457, 10.121], [4.997, 0.888, 12.568], [0.75, 8.021, 7.899], [10.266, 9.577, 10.915], [3.957, 3.284, 16.271], [2.434, 0.303, 8.195], [6.154, 8.287, 11.195], [1.893, 8.598, 15.772], [2.213, 3.57, 10.974], [3.302, 4.214, 10.005], [5.025, 7.752, 8.72], [9.002, 6.321, 5.491], [6.051, 1.951, 10.421], [10.246, 2.674, 8.033], [9.088, 1.588, 11.97], [6.013, 2.256, 8.866], [10.276, 0.516, 11.704], [3.163, 4.462, 7.272], [10.152, 2.963, 9.64], [1.404, 4.819, 11.605], [6.138, 9.857, 10.758], [3.552, 1.296, 5.951], [1.809, 5.321, 6.97], [2.616, 0.06, 13.209], [9.44, 5.14, 6.519], [1.423, 5.681, 8.523], [2.34, 0.419, 6.585], [10.45, 5.466, 11.183], [8.935, 7.883, 5.851], [7.305, 10.165, 7.437], [1.257, 9.406, 10.223], [9.209, 2.492, 13.296], [4.047, 4.688, 8.664], [1.264, 8.144, 6.35], [5.156, 1.198, 7.969], [0.493, 4.634, 6.249], [6.286, 7.659, 9.718], [6.237, 0.766, 11.461], [8.991, 2.181, 10.453], [9.471, 5.82, 7.997], [0.996, 1.225, 6.18], [10.416, 8.448, 5.446], [9.789, 5.854, 12.557], [2.024, 6.709, 6.103], [6.22, 2.295, 5.841], [6.49, 9.203, 6.388], [7.465, 2.416, 8.157], [5.609, 8.139, 7.244], [0.009, 6.872, 10.283], [2.268, 9.375, 6.063], [1.15, 2.633, 10.176], [5.518, 10.246, 5.654], [4.441, 4.897, 23.301], [5.586, 4.836, 19.627], [6.926, 10.146, 21.534], [8.401, 3.147, 22.92], [9.424, 6.658, 19.268], [8.228, 8.306, 19.567], [0.15, 6.639, 17.615], [1.676, 3.143, 21.535], [4.443, 8.395, 23.298], [6.923, 3.148, 21.538], [9.648, 3.155, 21.333], [4.444, 1.396, 23.298], [5.53, 6.679, 17.728], [5.811, 4.897, 21.828], [4.401, 10.148, 21.341], [8.038, 6.666, 17.496], [6.464, 2.647, 13.889], [1.676, 6.643, 21.537], [2.001, 1.391, 23.348], [9.696, 1.399, 23.287], [8.12, 4.539, 15.591], [0.562, 4.894, 21.82], [1.38, 1.312, 15.907], [7.255, 8.398, 23.349], [2.0, 4.891, 23.35], [0.267, 1.403, 19.679], [2.708, 6.541, 17.495], [2.987, 1.463, 19.373], [2.674, -0.03, 15.515], [0.565, 8.392, 21.818], [4.397, 6.649, 21.342], [9.158, 7.626, 14.639], [0.323, 8.312, 19.637], [0.273, 4.972, 19.716], [4.167, 3.142, 19.249], [3.038, 4.862, 19.426], [5.891, 0.805, 14.697], [0.566, 1.393, 21.817], [7.256, 1.396, 23.348], [5.583, 10.067, 17.681], [8.322, 1.28, 19.477], [9.432, 10.08, 19.229], [1.414, 1.461, 17.936], [2.001, 8.395, 23.348], [3.606, 4.557, 15.382], [6.925, 6.646, 21.538], [1.678, 10.144, 21.532], [4.12, 6.627, 19.161], [0.37, 10.111, 17.814], [7.376, 1.503, 15.863], [9.694, 4.899, 23.294], [9.304, 3.109, 19.26], [9.696, 8.395, 23.289], [8.402, 6.645, 22.922], [4.396, 3.152, 21.343], [9.648, 6.648, 21.333], [7.254, 4.896, 23.351], [3.146, 3.142, 22.927], [8.402, 10.145, 22.918], [5.813, 1.396, 21.826], [9.652, 10.147, 21.333], [3.148, 10.143, 22.924], [5.528, 8.417, 19.694], [6.836, 4.921, 17.983], [5.21, 3.534, 17.344], [6.818, 8.398, 18.12], [3.148, 6.642, 22.927], [5.814, 8.397, 21.826], [4.209, 10.23, 19.161], [8.253, 4.988, 19.437], [7.749, 3.126, 17.927], [1.554, 8.406, 17.856], [7.237, 9.781, 14.223], [2.61, 6.311, 15.418], [1.468, 4.868, 18.137], [4.536, 9.702, 14.782], [2.463, 7.207, 13.578], [0.423, 7.103, 13.552], [10.014, 8.686, 12.292], [0.714, 5.871, 15.144], [7.009, 1.194, 17.976], [8.348, 8.688, 13.411], [3.054, 8.419, 19.228], [8.098, 9.936, 17.68], [2.801, 3.13, 17.459], [7.367, 7.854, 12.157], [2.89, 10.293, 17.519], [5.527, 1.476, 19.561], [7.978, 2.919, 14.731], [3.668, 8.689, 13.257], [0.21, 3.206, 17.802], [4.766, 7.959, 11.897], [9.367, 6.106, 15.969]]}, "run_times": ["melt and quench of 2 cells with the learned potential PET-MAD, 64 runs (165 atoms): 2,443 to 5,454 s each on 4 vCPUs (AMD EPYC, Intel Xeon).", "r²SCAN relaxation, 128 runs (165 atoms): 82 to 1,142 s each on 16 vCPUs (AMD EPYC, Intel Xeon).", "HSE06 single point, 4 runs (165 atoms): 401 to 666 s each on 16 vCPUs (AMD EPYC)."]}